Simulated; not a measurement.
{"formula": "Tl3Np2ZrS6", "space_group": "C2/m", "property": "magnetic ground state among collinear orders", "method": {"name": "r²SCAN+rVV10", "program": "dft", "known_error": "On compounds of Ce, Yb and the actinides in our tests, it told rightly whether a magnet has a net moment or is an antiferromagnet in 29 of 41, and gave moments to 30 of 43 that have no magnetic order."}, "notes": ["The moments are spins alone, and a site's is that within a sphere whose radius is about 0.4 of its atom's shortest bond.", "The values with spin–orbit coupling rest on a further run, with no atom moved and the spins started along c. All the others leave it out. A small change in an actinide's spin doesn't show that the coupling matters little.", "The polarisation is averaged over about 0.1 eV.", "A partly filled 5f shell has several states in r²SCAN, and a calculation can end in one that is up to 0.1 eV per atom above the lowest, with another gap and another ranking of the magnetic orders. In our tests, r²SCAN's volumes for metals with moments on uranium, plutonium or americium ran from 6% too small to 15% too large.", "The moments on neptunium are the spins alone, without the orbital moment, which opposes the spin and is usually as large or larger. The real moments on neptunium, and their order, may be quite different, and in many such metals they vanish.", "r²SCAN+rVV10 can give a metal moments that are too large, or that the real one lacks, and can choose the wrong order."], "caution": "Some of these results are doubtful; see the notes after them.", "structure": {"cell": {"a": 6.849, "b": 11.897, "c": 7.861, "beta": 107.18}, "sites": [["Tl", "2a", 0, 0, 0], ["Tl", "4g", 0, 0.3277, 0], ["Np", "4h", 0, 0.1639, 0.5], ["Zr", "2d", 0, 0.5, 0.5], ["S", "4i", 0.2558, 0, 0.7082], ["S", "8j", 0.2222, 0.3425, 0.6989]], "relaxed_in": "r²SCAN+rVV10", "starting_structure": "a calculated one from the Alexandria database"}, "values": {"magnetic_order": "ferromagnetic", "kind_of_order_is_decided_in_this_method": false, "net_moment_μB_per_formula_unit": 9.0, "magnetisation_T": 0.34, "site_moments_μB": {"Np": 3.65, "Zr": 0.36}, "spin_polarisation_at_fermi_level_percent": 100, "whole_band_gap_of_the_insulating_spin_eV": 2.01, "with_spin_orbit": {"sizes_of_spin_moments_μB": {"Np": 3.47, "Zr": 0.36}, "net_spin_moment_μB_per_formula_unit": 8.7}, "without_it_on_the_same_k_points": {"sizes_of_spin_moments_μB": {"Np": 3.65, "Zr": 0.36}, "net_spin_moment_μB_per_formula_unit": 9.0}, "list_of_orders_from_another_structure_or_filling": [{"order": "spins opposed in none of the Np–Np pairs at 3.90 Å and half at 3.98 Å (no moment on Zr)", "energy_meV_per_magnetic_atom": -124}, {"order": "spins opposed in all of the Np–Np pairs at 3.90 Å, half of the Np–Zr pairs at 3.93 Å and half of the Np–Np pairs at 3.98 Å", "energy_meV_per_magnetic_atom": -113}, {"order": "spins opposed in all of the Np–Np pairs at 3.90 Å, half of the Np–Zr pairs at 3.93 Å and none of the Np–Np pairs at 3.98 Å", "energy_meV_per_magnetic_atom": -108}, {"order": "parallel spins", "energy_meV_per_magnetic_atom": 0}]}, "ground_state": {"method": "r²SCAN+rVV10", "program": "dft", "energy_above_hull_meV_per_atom": 78}, "notes_on_the_results": {"notes": ["By their coarse meshes of k-points, the list's energies can be several meV off.", "The magnetic order is undecided, since an order that lay near or below parallel spins in rougher runs has no final run on this structure. The values are for the lowest that has one.", "This is the lowest state found from 12 collinear starts. The list's distances and energies, per Np, are from rougher runs with fewer k-points, on the structure to which parallel spins first relaxed. With the two compared states relaxed and with the full k-points, the best other state (spins opposed in all of the Np–Np pairs at 3.90 Å, half of Np–Zr at 3.93 Å and half of Np–Np at 3.98 Å) lies 17.9 meV per Np higher. The list leaves out further states, from −98 up.", "Parallel spins gain 155 meV per Np by a distortion that changes the crystal's symmetry, to which an opposed order led. Much of that gain may come from another filling of the f orbitals, and not from the atoms' moves.", "A distortion to a lower symmetry strains the crystal by up to 0.6% and shifts atoms by up to 0.04 Å, which is averaged out in the structure that is given. Before that averaging, Np has 6 S at 2.78 to 2.82 Å.", "Another order, which lay 3.2 meV per Np above parallel spins in the rougher runs, has no final run on this state's structure. So their lead may be smaller.", "The list is from before parallel spins gained 155 meV per Np, so its differences hold much of that gain, and aren't couplings of the spins.", "It is a half-metal, with its gap in the minority spin. DFT can miss strong correlation in the 5f bands of neptunium, so the real states at the Fermi level may be quite different.", "Spin–orbit coupling takes the ground state's density of states at the Fermi level from 0.28 to 0.36 per eV per atom."]}}